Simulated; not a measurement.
{"formula": "RbTlThCl6", "space_group": "P-31c", "property": "Bader charges", "method": {"name": "r²SCAN+rVV10, with Bader's analysis of the density", "program": "our DFT code", "known_error": "In our tests on over 100 crystals, our DFT code's and VASP's mean charges of an element differed by 0.01 e in the median, and by about 0.3 e at most, in perchlorates, where our DFT code's match a calculation with all the electrons."}, "notes": ["A Bader charge is not an oxidation state: in a salt it's usually smaller, and in an alloy it also counts how the atoms share the space.", "Our own script averages the atoms' charges, and gives any maximum of the density on a bond between two like atoms of a non-metal or metalloid to those atoms.", "The values leave out spin–orbit coupling.", "The remaining notes are on the crystal's structure and ground state.", "Without spin–orbit coupling, the gap in r²SCAN+rVV10 of a halide of Tl or Pb is typically about 10% too narrow.", "With spin–orbit coupling a gap in r²SCAN+rVV10 is usually too narrow, so it needn't be nearer the real one than the gap without."], "structure": {"cell": {"a": 7.982, "c": 11.485}, "sites": [["Rb", "2c", "1/3", "2/3", 0.25], ["Tl", "2b", 0, 0, 0], ["Th", "2d", "2/3", "1/3", 0.25], ["Cl", "12i", 0.055, 0.3846, 0.6198]], "relaxed_in": "r²SCAN+rVV10", "starting_structure": "a calculated one from the Alexandria database"}, "values": {"mean_charges_e": {"Rb": 0.88, "Tl": 0.8, "Th": 2.62, "Cl": -0.72}, "mean_basin_volumes_Å3": {"Rb": 29.0, "Tl": 33.5, "Th": 20.1, "Cl": 36.0}}, "ground_state": {"method": "r²SCAN+rVV10", "program": "our DFT code", "energy_above_hull_meV_per_atom": 88, "magnetic_order": "none"}, "notes_on_the_results": {"notes": ["The basins leave out 6% of the cell, where the density is under 0.001 electrons per bohr³."]}, "run_times": {"this_property": ["Our DFT code, r²SCAN+rVV10 single point with Bader charges (18 atoms, 81 k-points): 15 s on 16 vCPUs (Intel Xeon)."]}}